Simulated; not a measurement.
{"formula": "Sc4Co4Ga", "space_group": "C2/m", "property": "altermagnetism and spin splitting", "method": {"name": "r²SCAN", "program": "dft", "known_error": "Its classing of a given order agreed with a second analysis for all 137 antiferromagnets in our tests, so it is as sure as the calculated order and structure."}, "notes": ["The remaining notes are on the crystal's structure and ground state.", "r²SCAN puts the magnetic metals Cr, Fe and Co too low in energy beside many of their compounds, so one that has been made can seem unstable, most of all where that element is among its competing phases.", "r²SCAN can give a metal moments that are too large, or that the real one lacks, and can choose the wrong order."], "structure": {"cell": {"a": 9.293, "b": 4.019, "c": 8.397, "beta": 110.35}, "sites": [["Sc", "4i", 0.1126, 0, 0.3834], ["Sc", "4i", 0.2485, 0, 0.8408], ["Co", "4i", 0.4059, 0, 0.3794], ["Co", "4i", 0.4597, 0, 0.1452], ["Ga", "2a", 0, 0, 0]], "relaxed_in": "r²SCAN", "starting_structure": "a guess, made by putting other elements into another crystal's structure, and relaxing or resizing it with learned potentials"}, "values": {"is_altermagnet": false, "largest_spin_moment_within_a_sphere_μB": 1.19}, "ground_state": {"method": "r²SCAN", "program": "dft", "energy_above_hull_meV_per_atom": 119, "magnetic_order": "antiferromagnetic"}, "notes_on_the_results": {"notes": ["In the calculated order, spins are parallel out to 2.19 Å, and opposed in all of the Co2–Co2 pairs at 2.79 Å and in none of the Co1–Co2 pairs at 3.74 Å. An element's sites are numbered as they come in the structure. The real crystal's pattern can be another.", "It isn't an altermagnet, since a translation takes one spin's atoms to the other's, which makes the two spins' bands the same at every k-point. None of the orders that were searched is one."]}}